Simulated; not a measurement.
{"formula": "TlHgZrF7", "space_group": "Cmcm", "property": "band gap", "method": {"name": "HSE06, without phonons or spin–orbit coupling, but for the values that name the coupling", "program": "dft"}, "notes": ["The change that spin–orbit coupling makes to the gap is from HSE06 made self-consistent with it.", "In our tests on five halides of Tl or Pb, HSE06's gap with the coupling was 0.4 to 1.0 eV narrower than the measured one.", "Coordinates of k are in the reciprocal axes of the conventional cell."], "values": {"band_gap_eV": 5.41, "gap_type": "indirect", "valence_top_at": "zone-boundary point k = (0, 1, 0)", "conduction_bottom_at": "Γ", "least_direct_gap_eV": 5.5, "least_direct_gap_at": "Γ", "band_gap_with_spin_orbit_eV": 5.39, "least_direct_gap_with_spin_orbit_eV": 5.48}, "structure": {"cell": {"a": 6.909, "b": 11.154, "c": 8.723}, "sites": [["Tl", "4a", 0, 0, 0], ["Hg", "4c", 0, 0.3101, 0.25], ["Zr", "4c", 0, 0.697, 0.25], ["F", "4c", 0, 0.5149, 0.25], ["F", "8f", 0, 0.2881, 0.5204], ["F", "8g", 0.1759, 0.8535, 0.25], ["F", "8g", 0.2084, 0.1436, 0.25]], "relaxed_in": "r²SCAN", "starting_structure": "a calculated one from the Open Quantum Materials Database"}, "ground_state": {"method": "r²SCAN", "program": "dft", "energy_above_hull_meV_per_atom": 14, "band_gap_eV": 4.4, "band_gap_with_spin_orbit_eV": 4.22, "magnetic_order": "none"}, "notes_on_the_results": {"on_the_method": {"known_error": "In our tests on ten ionic halides to which it gave 4 to 6 eV, HSE06 was 1.1 to 2.6 eV narrower than the measured band gap."}}, "run_times": {"this_property": ["HSE06 single point with band energies, 2 runs (20 atoms): 18 s (16 k-points, bands at 1 k-point) and 32 s (3×3×3 k-mesh, bands at 5 k-points) on 16 vCPUs (Intel Xeon).", "HSE06+SOC single point with band energies (20 atoms, 16 k-points, bands at 1 k-point): 72 s on 32 vCPUs (Intel Xeon).", "Together these used 52 vCPU-minutes."]}}